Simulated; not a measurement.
{"formula": "Cs5H2F3", "space_group": "C2/m", "property": "effective masses", "method": {"name": "r²SCAN+rVV10 without spin–orbit coupling or phonons, as the bare bands' conductivity masses, averaged over each edge's carriers at 300 K", "program": "The DFT code and BoltzTraP2 26.3.1", "known_error": "We have no test on bands as narrow as its holes', whose masses depend strongly on the functional, and whose real carriers often hop as small polarons, while in our tests the electrons' masses of 12 semiconductors were 8% off HSE06's."}, "notes": ["A carrier's mass is the harmonic mean over directions.", "The distance to the next band is the least at one k-point, among the states within 0.1 eV of the edge.", "Coordinates of k are in the reciprocal axes of the conventional cell.", "The remaining notes are on the crystal's structure and ground state.", "The gap in r²SCAN+rVV10 is typically 20 to 30% too narrow, by our tests."], "structure": {"cell": {"a": 15.539, "b": 4.211, "c": 11.045, "beta": 126.08}, "sites": [["Cs", "2a", 0, 0, 0], ["Cs", "4i", 0.0935, 0, 0.4154], ["Cs", "4i", 0.299, 0, 0.1941], ["H", "4i", 0.3327, 0, 0.7334], ["F", "2d", 0, 0.5, 0.5], ["F", "4i", 0.1135, 0, 0.8721]], "relaxed_in": "r²SCAN+rVV10", "starting_structure": "a calculated one from the Alexandria database"}, "values": {"electron_mass_mₑ": 0.85, "electron_masses_by_direction_mₑ": {"along b": 0.48, "at 5° from a": 0.87, "at 5° from the normal to the ab plane": 3.0}, "electron_density_of_states_mass_mₑ": 1.1, "effective_density_of_conduction_states_at_300_K_per_cm3": 2.8e+19, "conduction_bottom_at": "zone-boundary point k = (1, 0, 0)", "distance_to_the_next_conduction_band_eV": 0.25, "hole_mass_mₑ": 5.5, "hole_masses_by_direction_mₑ": {"along b": 2.2, "at 14° from the normal to the ab plane": 16, "at 14° from a": 37}, "hole_density_of_states_mass_mₑ": 7.3, "effective_density_of_valence_states_at_300_K_per_cm3": 4.9e+20, "valence_top_at": "zone-boundary point k = (0.5, 0.5, −0.5)", "distance_to_the_next_valence_band_eV": 0.17}, "ground_state": {"method": "r²SCAN+rVV10", "program": "dft", "energy_above_hull_meV_per_atom": 34, "magnetic_order": "none"}, "run_times": {"this_property": ["r²SCAN+rVV10 single point with band energies, 5 runs (10 atoms, 36 k-points): from 7 s to 14 s (both of those: bands at 320 k-points) on 16 vCPUs, summing to 50 s.", "r²SCAN+rVV10 single point with band energies (10 atoms, 36 k-points, bands at 30 k-points): 13 s on 4 vCPUs (Intel Xeon).", "BoltzTraP2, band interpolation and Boltzmann transport (10 atoms, 4 bands, 596 irreducible k-points): 40 s on 4 vCPUs (AMD EPYC).", "Together these used 17 vCPU-minutes."]}}